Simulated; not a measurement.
{"formula": "C2H8N8O6Sr", "space_group": "C2/c", "property": "Bader charges", "method": {"name": "r²SCAN+rVV10, with Bader's analysis of the density", "program": "our DFT code", "known_error": "In our tests on over 100 crystals, our DFT code's and VASP's mean charges of an element differed by 0.01 e in the median, and by about 0.3 e at most, in perchlorates, where our DFT code's match a calculation with all the electrons."}, "notes": ["Sites are numbered by element in the order of the structure's list, and are given only where an element's atoms differ by 0.05 e or more.", "A Bader charge is not an oxidation state: in a salt it's usually smaller, and in an alloy it also counts how the atoms share the space.", "Our own script averages the atoms' charges, and gives any maximum of the density on a bond between two like atoms of a non-metal or metalloid to those atoms.", "The remaining notes are on the crystal's structure and ground state.", "The gap in r²SCAN+rVV10 is typically 20 to 30% too narrow, by our tests."], "structure": {"cell": {"a": 11.771, "b": 5.654, "c": 15.494, "beta": 108.09}, "sites": [["Sr", "4e", 0, 0.0204, 0.25], ["C", "8f", 0.0335, 0.1039, 0.4974], ["O", "8f", 0.1037, 0.2245, 0.6545], ["O", "8f", 0.1515, 0.335, 0.2548], ["O", "8f", 0.1701, 0.2155, 0.8547], ["N", "8f", 0.0497, 0.1972, 0.4228], ["N", "8f", 0.0917, 0.2434, 0.5688], ["N", "8f", 0.116, 0.3896, 0.4495], ["N", "8f", 0.1419, 0.4215, 0.5369], ["H", "8f", 0.1366, 0.4801, 0.2192], ["H", "8f", 0.1581, 0.3646, 0.8827], ["H", "8f", 0.2406, 0.1386, 0.8951], ["H", "8f", 0.2379, 0.3276, 0.283]], "relaxed_in": "r²SCAN+rVV10", "starting_structure": "a calculated one from the Materials Cloud three-dimensional crystals database, as copied in the data set Massive Atomic Diversity"}, "values": {"mean_charges_e": {"Sr": 1.71, "C": 1.03, "O": -1.07, "N": -0.29, "H": 0.62}, "charges_of_unlike_sites_e": {"O1": -0.68, "O2": -1.26, "O3": -1.28, "N1": -0.68, "N2": -0.21, "N3": -0.12, "N4": -0.14}, "mean_basin_volumes_Å3": {"Sr": 16.4, "C": 7.8, "O": 17.3, "N": 11.6, "H": 2.0}}, "ground_state": {"method": "r²SCAN+rVV10", "program": "our DFT code", "energy_above_hull_meV_per_atom": 337, "magnetic_order": "none"}, "run_times": {"this_property": ["Our DFT code, r²SCAN+rVV10 single point with Bader charges (50 atoms, 98 k-points): 36 s on 16 vCPUs (Intel Xeon)."]}}